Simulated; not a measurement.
{"formula": "Ta6PdAu", "space_group": "Pm-3", "property": "Mössbauer parameters", "of": {"nucleus": "197Au"}, "method": {"name": "r²SCAN", "program": "dft", "known_error": "In our tests on ten salts, and no alloy, its splittings missed the measured ones by 0.4 mm/s on average, and by as much where they were small."}, "notes": ["The parameters are for atoms at rest. They are calculated with harder PAW data than usual. Velocities are for the γ ray of 77.3 keV.", "The line was fitted to shifts from −1.47 to +2.45 mm/s, so one outside that range may be further off.", "The values leave out spin–orbit coupling."], "values": {"sites": {"Au": {"isomer_shift_mm_per_s": null, "quadrupole_splitting_mm_per_s": 0}}}, "structure": {"cell": {"a": 5.188}, "sites": [["Ta", "6f", 0.2486, 0, 0.5], ["Pd", "1a", 0, 0, 0], ["Au", "1b", 0.5, 0.5, 0.5]], "relaxed_in": "r²SCAN", "starting_structure": "a guess, made by putting other elements into a structure that a learned potential had relaxed, and scaling its cell"}, "ground_state": {"method": "r²SCAN", "program": "dft", "energy_above_hull_meV_per_atom": 54, "magnetic_order": "none"}, "notes_on_the_results": {"notes": ["At Au the isomer shift comes out as +4.72 mm/s.", "By Löwdin's projections, Au's d orbitals hold 9.38 electrons. These counts move charge from anions to cations, so they compare only between sites with like neighbours, and to about 0.03 electron.", "The isomer shift is against a source in Pt, from the density at the nucleus by a straight line that is fitted to the measured shifts of 12 sites. It misses those by nearly a fifth of their range, so the shift isn't given as a value."]}, "run_times": {"this_property": ["r²SCAN single point with electric field gradients (8 atoms, 2,662 k-points, 800 eV cutoff): 26 s on 16 vCPUs (AMD EPYC).", "r²SCAN single point with electric field gradients (8 atoms, 1,372 k-points, 800 eV cutoff): 51 s on 4 vCPUs (AMD EPYC).", "r²SCAN single point (8 atoms, 686 k-points): 16 s on 4 vCPUs (Intel Xeon).", "Together these used 11 vCPU-minutes."]}}